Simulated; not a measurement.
{"formula": "InSbSe3", "space_group": "Cmc2_1", "property": "Mössbauer parameters", "of": {"nucleus": "121Sb"}, "method": {"name": "r²SCAN+rVV10", "program": "dft", "known_error": "In our tests its isomer shifts missed 16 measured ones by 0.5 mm/s on average, and its quadrupole couplings missed 83 measured ones of various elements, three of them Sb's, by 10% in the median."}, "notes": ["The parameters are for atoms at rest. Velocities are for the γ ray of 37.13 keV. The coupling is eQVzz, for the ground level's tabulated quadrupole moment Q of −543 mb (Stone, IAEA, INDC(NDS)-0833, 2021).", "The isomer shift is against InSb, from the density at the nucleus by a straight line that is fitted to the measured shifts of 16 sites. In our tests that line put InSb itself at +0.47 mm/s, and not at zero. How well it ranks similar crystals hasn't been tested.", "Spin–orbit coupling is left out, which can move the gradients at and beside In and Sb. In our tests it moved some heavy elements' by next to nothing, and Bi's in Bi₂Se₃ by over half."], "caution": "The crystal's structure or ground state is in some doubt; see the notes after the results.", "values": {"sites": {"Sb": {"isomer_shift_mm_per_s": -6.63, "quadrupole_coupling_mm_per_s": 2.19, "Vzz_1e21_V_per_m2": -4.99, "asymmetry": 0.32, "Vzz_axis": "at 48° to its shortest bond (to Se)"}}}, "structure": {"cell": {"a": 3.953, "b": 19.818, "c": 6.822}, "sites": [["In", "4a", 0, 0.1587, 0], ["Sb", "4a", 0, 0.3515, 0.0042], ["Se", "4a", 0, 0.0749, 0.6716], ["Se", "4a", 0, 0.2541, 0.3499], ["Se", "4a", 0, 0.4169, 0.6603]], "relaxed_in": "r²SCAN+rVV10", "starting_structure": "a calculated one from the Alexandria database"}, "ground_state": {"method": "r²SCAN+rVV10", "program": "dft", "energy_above_hull_meV_per_atom": 22, "magnetic_order": "none"}, "notes_on_the_results": {"notes": ["By Löwdin's projections, Sb's valence shell holds 1.89 s and 2.47 p electrons, of which the p orbital along the axis of Vzz holds 0.85 electrons, and the two across it 0.81 each on average. These counts move charge from anions to cations, so they compare only between sites with like neighbours, and to about 0.03 electron. In our tests an imbalance of under 0.2 electron followed the gradient poorly. In a few test crystals an s electron was worth about −19 mm/s of shift, and a p electron +1.", "The remaining notes are on the crystal's structure and ground state.", "The crystal lies 22 meV per atom above another structure of this formula, one from the Materials Project in space group Pnma.", "In r²SCAN+rVV10, a gap as narrow as this crystal's is often half the real one, or less."]}, "run_times": {"this_property": ["r²SCAN+rVV10 single point with electric field gradients (10 atoms, 144 k-points): 40 s on 4 vCPUs (AMD EPYC).", "r²SCAN+rVV10 single point (10 atoms, 144 k-points): 49 s on 4 vCPUs (AMD EPYC).", "Together these used 5.9 vCPU-minutes."]}}